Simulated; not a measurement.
{"formula": "CsRb2PaO4", "space_group": "C2/m", "property": "electric field gradients and quadrupole couplings", "method": {"name": "r²SCAN", "program": "dft", "known_error": "In our tests on 74 crystals, 83 quadrupole couplings of various elements lay typically 10% from the measured ones, and within 25% four times in five, though small ones can be far off."}, "notes": ["The gradients are for atoms at rest. Vzz is the tensor's principal value of largest size. A coupling is the size of eQVzz/h, for the isotope's tabulated quadrupole moment Q (Stone, IAEA, INDC(NDS)-0833, 2021). A site's number counts its element's sites in the structure's order. The gradients are calculated with harder PAW data than usual, which can change the gradients at elements other than Pa by about a tenth.", "Spin–orbit coupling is left out, which can move the gradients at and beside Pa. In our tests it moved some heavy elements' by next to nothing, and Bi's in Bi₂Se₃ by over half.", "The remaining notes are on the crystal's structure and ground state.", "Few compounds of Pa have been made, so a missing competing phase is likelier than usual.", "Where empty 5f levels set the gap, that in r²SCAN can be far narrower than a hybrid functional's, and we haven't tested it against measurement.", "With spin–orbit coupling a gap in r²SCAN is usually too narrow, so it needn't be nearer the real one than the gap without."], "structure": {"cell": {"a": 12.967, "b": 3.673, "c": 7.296, "beta": 101.66}, "sites": [["Cs", "2a", 0, 0, 0], ["Rb", "4i", 0.2541, 0, 0.7364], ["Pa", "2d", 0, 0.5, 0.5], ["O", "4i", 0.0902, 0, 0.4178], ["O", "4i", 0.4009, 0, 0.2423]], "relaxed_in": "r²SCAN", "starting_structure": "a calculated one from the Alexandria database"}, "values": {"sites": {"Cs": {"Vzz_1e21_V_per_m2": -28.8, "asymmetry": 0.41, "isotope": "133Cs", "quadrupole_coupling_size_MHz": 2.39, "highest_NQR_line_MHz": 0.503}, "Rb": {"Vzz_1e21_V_per_m2": -7.21, "asymmetry": 0.69, "isotope": "87Rb", "quadrupole_coupling_size_MHz": 23.3, "highest_NQR_line_MHz": 12.5}, "Pa": {"Vzz_1e21_V_per_m2": 58.6, "asymmetry": 0.36, "Vzz_axis": "at 87° to its shortest bond (to O)"}, "O1": {"Vzz_1e21_V_per_m2": -2.47, "asymmetry": 0.02, "isotope": "17O", "quadrupole_coupling_size_MHz": 1.53, "highest_NQR_line_MHz": 0.46}, "O2": {"Vzz_1e21_V_per_m2": -1.32, "asymmetry": 0.62, "isotope": "17O", "quadrupole_coupling_size_MHz": 0.818, "highest_NQR_line_MHz": 0.23}}}, "ground_state": {"method": "r²SCAN", "program": "dft", "energy_above_hull_meV_per_atom": 3, "magnetic_order": "none"}, "run_times": {"this_property": ["r²SCAN single point with electric field gradients (8 atoms, 240 k-points, 800 eV cutoff): 1.8 min on 4 vCPUs (Intel Xeon)."]}}